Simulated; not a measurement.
{"formula": "MgAl", "space_group": "Cmcm", "property": "electric field gradients and quadrupole couplings", "method": {"name": "r²SCAN", "program": "dft", "known_error": "In our tests on 74 crystals, 83 quadrupole couplings of various elements lay typically 10% from the measured ones, and within 25% four times in five, though small ones can be far off."}, "notes": ["The gradients are for atoms at rest. Vzz is the tensor's principal value of largest size. A coupling is the size of eQVzz/h, for the isotope's tabulated quadrupole moment Q (Stone, IAEA, INDC(NDS)-0833, 2021)."], "caution": "Some of these results are doubtful; see the notes after them.", "values": {"sites": {"Mg": {"Vzz_1e21_V_per_m2": -0.22, "asymmetry": 0.25, "isotope": "25Mg", "quadrupole_coupling_size_MHz": 1.08, "highest_NQR_line_MHz": 0.32}, "Al": {"Vzz_1e21_V_per_m2": 1.35, "asymmetry": 0.32, "Vzz_axis": "along a (towards a neighbouring Al)", "isotope": "27Al", "quadrupole_coupling_size_MHz": 4.79, "highest_NQR_line_MHz": 1.41}}}, "structure": {"cell": {"a": 3.051, "b": 10.993, "c": 4.598}, "sites": [["Mg", "4c", 0, 0.1688, 0.25], ["Al", "4c", 0, 0.4334, 0.25]], "relaxed_in": "r²SCAN", "starting_structure": "a calculated one from the Alexandria database"}, "ground_state": {"method": "r²SCAN", "program": "dft", "energy_above_hull_meV_per_atom": 39, "magnetic_order": "none"}, "notes_on_the_results": {"notes": ["By Löwdin's projections, Al's p orbital along the axis of Vzz holds 0.82 electrons, and the two across it 1.00 each on average. These counts move charge from anions to cations, so they compare only between sites with like neighbours, and to about 0.03 electron. In our tests an imbalance of under 0.2 electron followed the gradient poorly.", "At Mg, a coarser mesh of k-points may change the gradient by up to a quarter, or by 0.04 × 10²¹ V/m² where it is small.", "The remaining notes are on the crystal's structure and ground state.", "Another structure of this formula, one from the Materials Project in space group P4/mmm, lies 15 meV per atom below the crystal."]}, "run_times": {"this_property": ["r²SCAN single point with electric field gradients, 2 runs (4 atoms): 6 s (5,400 k-points) and 13 s (13,182 k-points) on 16 vCPUs (AMD EPYC).", "r²SCAN single point (4 atoms, 2,688 k-points): 13 s on 4 vCPUs (AMD EPYC).", "Together these used 5.9 vCPU-minutes."]}}